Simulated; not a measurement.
{"formula": "PdCuAg2", "space_group": "Pmma", "property": "electric field gradients and quadrupole couplings", "method": {"name": "r²SCAN", "program": "our DFT code", "known_error": "In our tests on 74 crystals, 83 quadrupole couplings of various elements lay typically 10% from the measured ones, and within 25% four times in five, though small ones can be far off."}, "notes": ["The gradients are for atoms at rest. Vzz is the tensor's principal value of largest size. A coupling is the size of eQVzz/h, for the isotope's tabulated quadrupole moment Q (Stone, IAEA, INDC(NDS)-0833, 2021). A site's number counts its element's sites in the structure's order.", "The gradient at Pd is what is left of large parts that cancel. In our repeats of gradients over 0.3 × 10²¹ V/m² that passed our other checks, our DFT code's and VASP's sizes differed by over a quarter at 3 of 36 sites of Pd and 12 of 55 of Pt."], "caution": "Some of these results are doubtful; see the notes after them.", "values": {"sites": {"Pd": {"Vzz_1e21_V_per_m2": 2.48, "asymmetry": 0.46, "isotope": "105Pd", "quadrupole_coupling_size_MHz": 39.6, "highest_NQR_line_MHz": 11.4}, "Cu": {"Vzz_1e21_V_per_m2": -1.1, "asymmetry": 0.97, "isotope": "63Cu", "quadrupole_coupling_size_MHz": 5.85, "highest_NQR_line_MHz": 3.35}, "Ag1": {"Vzz_1e21_V_per_m2": 2.35, "asymmetry": 0.4}, "Ag2": {"Vzz_1e21_V_per_m2": 1.54, "asymmetry": 0.47}}}, "structure": {"cell": {"a": 4.034, "b": 3.786, "c": 7.996}, "sites": [["Pd", "2e", 0.25, 0, 0.1131], ["Cu", "2f", 0.25, 0.5, 0.8897], ["Ag", "2e", 0.25, 0, 0.6396], ["Ag", "2f", 0.25, 0.5, 0.3652]], "relaxed_in": "r²SCAN", "starting_structure": "a calculated one from the Alexandria database"}, "ground_state": {"method": "r²SCAN", "program": "our DFT code", "energy_above_hull_meV_per_atom": 58, "magnetic_order": "none"}, "notes_on_the_results": {"notes": ["At Cu, a coarser mesh of k-points changes the gradient by 5%.", "By Löwdin's projections, Cu's d orbitals hold 9.81 electrons, and dxy + dx²−y² − (dxz + dyz)/2 − dz² is +0.01, with z along the axis of Vzz. These counts move charge from anions to cations, so they compare only between sites with like neighbours, and to about 0.03 electron. A positive imbalance makes Vzz more positive, but uneven p orbitals, which aren't counted, often outweigh it.", "At Pd, Ag1 and Ag2, a coarser mesh of k-points may change the gradient by up to a quarter, or by 0.04 × 10²¹ V/m² where it is small.", "Where the asymmetry is near 1, Vzz's sign and axis say little."]}, "run_times": {"this_property": ["Our DFT code, r²SCAN single point with electric field gradients, 2 runs (8 atoms): 14 s (1,568 k-points) and 24 s (3,080 k-points) on 16 vCPUs (AMD EPYC).", "Our DFT code, r²SCAN single point (8 atoms, 672 k-points): 46 s on 4 vCPUs (AMD EPYC).", "Together these used 13 vCPU-minutes."]}}